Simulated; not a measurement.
{"formula": "BaAg4Zn2", "space_group": "I4/mmm", "property": "optical response and colour of a metal", "method": {"name": "r²SCAN", "program": "dft", "known_error": "In our tests on 21 metals, its reflectance near 633 nm missed the measured one by 4 percentage points in the median, but by 19 to 28 in copper, TiN and AuAl₂, and in an earlier test by 38 in VN."}, "notes": ["The spectrum is that of independent particles, without local fields or spin–orbit coupling. The free electrons' damping isn't calculated, but taken as 0.1 eV. The transitions between bands are smeared by 0.1 eV, and their lifetimes, which would smooth peaks and dips, are left out.", "A reflectance is a flat surface's at normal incidence, and the colour is that of its mirror reflection in daylight. They and ε are means over polarisations. The film is free-standing and has that mean ε, and the sunlight is AM1.5G. The sphere is far smaller than the wavelength, and a value for a range is a mean over photon energy.", "r²SCAN puts the filled d bands of Ag too high, so any transitions from them begin too low, in a true metal by some tenths of an eV.", "The lowest plasmon is taken as the first energy at which ε₁ rises through zero with an ε₂ under 2, or under 5 if that zero is sharp. The strongest peak of energy loss can lie far higher. Over 8 eV ε₁ often grazes zero, so the plasmon can be many eV wide, and another zero could have counted. Its energy hasn't been tested against measurement."], "values": {"unscreened_plasma_energy_of_free_electrons_eV": 4.51, "least_unscreened_plasma_energy_over_polarisations_eV": 4.35, "polarisation_of_plasmon_and_onset": "none, as they are those of the mean ε", "lowest_plasmon_eV": 8.7, "interband_onset_eV": null, "reflectance_percent": {"450 nm": 63, "550 nm": 70, "633 nm": 65, "650 nm": 65}, "permittivity_at_633_nm": {"ε1": -9.7, "ε2": 21}, "interband_ε2": {"0.5 eV": 99, "0.75 eV": 52, "1 eV": 31, "1.25 eV": 25, "1.5 eV": 24, "2 eV": 21, "3 eV": 7.6, "5 eV": 4.3}, "plasmonic_quality_−ε1/ε2_at_633_nm": 0.47, "colour_CIELAB": {"L*": 86, "a*": -4, "b*": 5, "C*": 6}, "sunlight_absorbed_by_an_opaque_piece_percent": 31, "daylight_through_a_10_nm_film_percent": 25, "width_of_hyperbolic_range_eV": 0.0, "absorption_of_a_small_sphere_in_water_um2_per_um3": {"400 to 700 nm": 20, "700 to 1350 nm": 4.9}, "mean_interband_ε2_from_800_to_2500_nm": 41}, "structure": {"cell": {"a": 7.21, "c": 5.464}, "sites": [["Ba", "2a", 0, 0, 0], ["Ag", "8h", 0.3061, 0.3061, 0], ["Zn", "4d", 0, 0.5, 0.25]], "relaxed_in": "r²SCAN", "starting_structure": "a calculated one from the Alexandria database"}, "ground_state": {"method": "r²SCAN", "program": "dft", "energy_above_hull_meV_per_atom": 86, "magnetic_order": "none"}, "notes_on_the_results": {"notes": ["The free electrons' plasma energy is 4.51 eV (4.4 across c and 4.8 along c). The mean ε₁ first rises through zero at 7.35 eV, but with an ε₂ of 2.1 that is too damped to count as a plasmon. With such a loss a zero counts only if its width is under a fifth of its energy, and this one's width is 5.54 eV. The lowest zero that is sharp, or has little loss, is the plasmon at 8.70 eV.", "The mean ε₂ of the transitions between bands is already over 1 at 0.3 eV, the lowest energy that is looked at, so no onset is given. A clear window, in which it stays under 1 just above the plasmon, is looked for only where the plasmon lies under 5 eV.", "At 633 nm, depending on the polarisation, it reflects 64% across c and 67% along c, a contrast of 3 points.", "Between 0.5 and 5 eV, a small sphere of it in water absorbs with its most prominent peak at 4.02 eV, where its cross-section for each volume is 101 μm² per μm³ and ε is −2.9 + 3.2i for the polarisation that absorbs most. The sphere's plasmon needs ε₁ near −3.5 and a small ε₂.", "From 7.19 eV to 7.45 eV, ε₁ is negative for one polarisation and positive for another, and that is the widest of several such stretches. But to count as hyperbolic it has to be larger in size than ε₂ in both, and no such range is 0.05 eV wide. Within that stretch it comes nearest at 7.32 eV, where ε is −0.07 + 2.1i across c and 0.08 + 2.1i along c."]}, "run_times": {"this_property": ["r²SCAN single point with independent-particle optics (7 atoms, 8×8×8 k-mesh, 105 bands, k·p interpolation between the k-points): 58 s on 4 vCPUs (AMD EPYC)."]}}